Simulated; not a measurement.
{"formula": "NpIrSn", "space_group": "Amm2", "property": "Bader charges", "method": {"name": "r²SCAN, with Bader's analysis of the density", "program": "our DFT code", "known_error": "In our tests on over 100 crystals, our DFT code's and VASP's mean charges of an element differed by 0.01 e in the median, and by about 0.3 e at most, in perchlorates, where our DFT code's match a calculation with all the electrons."}, "notes": ["Sites are numbered by element in the order of the structure's list, and are given only where an element's atoms differ by 0.05 e or more.", "A Bader charge is not an oxidation state: in a salt it's usually smaller, and in an alloy it also counts how the atoms share the space.", "Our own script averages the atoms' charges, and gives any maximum of the density on a bond between two like atoms of a non-metal or metalloid to those atoms.", "Electrons between the atoms, as in an electride, count as an atom's unless the density has a maximum there.", "The values leave out spin–orbit coupling.", "The remaining notes are on the crystal's structure and ground state.", "A partly filled 5f shell has several states in r²SCAN, and a calculation can end in one that is up to 0.1 eV per atom above the lowest, with another gap and another ranking of the magnetic orders. In our tests, r²SCAN's volumes for metals with moments on uranium, plutonium or americium ran from 6% too small to 15% too large. An order of the 5f electrons can distort a crystal far more here than it really does: in our tests it strained a cubic one by 3.5%.", "The ground state's moments on neptunium are the spins alone, without the orbital moments that spin–orbit coupling brings. The real moments on neptunium, and their order, may be quite different, and in many such metals they vanish.", "DFT can miss strong correlation in the 5f bands of neptunium, so the real states at the Fermi level may be quite different.", "r²SCAN can give a metal moments that are too large, or that the real one lacks, and can choose the wrong order."], "structure": {"cell": {"a": 4.072, "b": 12.774, "c": 7.478}, "sites": [["Np", "2a", 0, 0, 0], ["Np", "4d", 0, 0.2049, 0.3635], ["Ir", "2a", 0, 0, 0.5845], ["Ir", "4e", 0.5, 0.1573, 0.0732], ["Sn", "2b", 0.5, 0, 0.3341], ["Sn", "4e", 0.5, 0.1285, 0.7024]], "relaxed_in": "r²SCAN", "starting_structure": "a calculated one from the Materials Project"}, "values": {"mean_charges_e": {"Np": 1.42, "Ir": -1.57, "Sn": 0.15}, "charges_of_unlike_sites_e": {"Ir1": -1.5, "Ir2": -1.61}, "mean_basin_volumes_Å3": {"Np": 20.5, "Ir": 24.1, "Sn": 20.2}}, "ground_state": {"method": "r²SCAN", "program": "our DFT code", "energy_above_hull_meV_per_atom": 0, "magnetic_order": "antiferromagnetic"}, "notes_on_the_results": {"notes": ["The remaining notes are on the crystal's structure and ground state.", "The crystal's relaxation began in space group P-62m with 9 atoms in the primitive cell, and didn't keep that symmetry."]}, "run_times": {"this_property": ["Our DFT code, r²SCAN single point with Bader charges (18 atoms, 240 k-points, spin-polarised): 6.2 min on 16 vCPUs (Intel Xeon)."]}}